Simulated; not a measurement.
{"film": "amorphous In–Ga–Mg oxide (In:Ga:Mg = 1:1:1)", "defect": "one added H", "series": "Added H atoms in amorphous In–Ga–Mg oxide (In:Ga:Mg = 1:1:1), from site to site", "method": "Plane-wave PAW DFT in our DFT code, at the one k-point (¼, ¼, ¼) and at the film's own fixed lattice. r²SCAN found the structures, with the middle of a smooth cutoff at 330 eV in the searches and then at 540 eV. HSE06, DD-PBE0 and HISS are single points at those structures, at 510 eV. DD-PBE0 has 1/ε∞ = 0.3 of exact exchange, by the film's calculated ε∞, and HISS is a double range-separated hybrid. An even number of electrons was relaxed without spin, and then tested for a lower magnetic state in r²SCAN, but in the hybrids only at saddles with a narrow gap. \"HSE06, relaxed\" is no single point, but has each structure converged again in HSE06. At each charge DFT relaxed starting structures about the site, and for a full shell that stayed there a learned potential proposed more. The lowest form at the site was taken, which needn't be the lowest in the cell. Where hops were searched, it then settled, step by step, into any lower minimum that it reaches with its electrons kept, either over less than 0.2 eV or, if that minimum is no hop away, by a way no higher than its lowest hop. Values are for the settled form unless they say otherwise. H was searched throughout one sphere, of radius 3.5 Å about an O, so its forms lie at different places. At +1 it's a hydroxyl. At −1 it was searched as H⁻ on metal, and separately as a hydroxyl beside two electrons that metals trap within 4.2 Å of the H, and a level takes the lower of those in each method unless it says otherwise. That second search mostly began by drawing two metals together as the O between them made way, or by making room for a lone pair on any Sn, Sb or Ge. It had no learned potential, hops or settling, so how fast its form arises is unknown, and charge 0 wasn't started from it. A hop moves an O or H by over 1.5 Å to another site, or changes what an H is bonded to. It keeps any trapped electrons at every minimum and saddle on its way, and in r²SCAN has a barrier back of at least 0.15 eV. Its barrier is r²SCAN's highest saddle over the start, with no zero-point energy or correction for images. Where it has several, those within 0.1 eV of that one were tested too, and some lower ones, as where its prefactor is large. Its rate adds the waiting time over any of them that lengthens the wait by a quarter or more in some method. An untested one may still be the slowest. A rate is along that one way, and counts no time in any minimum but the start. A hop's end may fall further. A single hop may be undone, so these aren't the activation energies of diffusion. Climbing-image nudged elastic bands (NEBs) ran towards the likeliest neighbouring minima. A saddle was sought at each hump, and any that converged was relaxed down both sides, until saddles, or NEBs with no hump, joined the two ends, or a few rounds had run. The lowest hops found are given, with each sort of end in turn. Rates are from harmonic transition-state theory with quantum modes and no thermal expansion, times Skodje and Truhlar's tunnelling factor for a parabolic barrier. A prefactor is one saddle's rate divided by exp(−barrier/kT), so it includes the zero-point energy, which the barrier leaves out. Every method's rate has r²SCAN's prefactor, in which any other mode within 15 cm⁻¹ of zero counts as 15. The modes are the whole cell's, at the lower cutoff. Structures and charges are r²SCAN's. A metal counts as bonded to O and to H within 2.65 and 2.45 Å for In, 2.35 and 2.2 Å for Ga and 2.65 and 2.45 Å for Mg. A bond to O is broken or made if it passes that by 0.15 Å on both sides. Coordinates are in Å from the O, the vacant site, the H or the middle of two H.", "film's_making": "The film is modelled by 6 cubic and periodic cells of 154 atoms, with no surface and no hydrogen of their own. They're fully oxidised (In at +3, Ga at +3, Mg at +2), so no cation dopes them, and they have no carriers. A learned potential cooled each from a melt, at 30 K/ps from 1,900 to 700 K, at no pressure. Its cations began mixed at random, and cells so small can't show whether they would separate. r²SCAN relaxed the cells to zero pressure, though a cube keeps a shear stress, mostly of 1 to 2 GPa, and aged them: it put a vacancy (neutral, and +2) or a proton at each O, or a hydride beside each metal atom, relaxed, undid that and relaxed again, and kept forms that were over 0.04 eV lower with no O–O or metal–metal bond. A wider search can still find lower ones. A sputtered or ALD film isn't made so, and its structure may differ.", "known_errors": "A random sample of defects was repeated, across some tens of amorphous oxides of In or Sn with various other cations. At the same structures, 55 r²SCAN barriers differed in VASP by 0.04 eV (root mean square; 5% of their mean). Against the RPA at the same structures, 227 barriers differed by 14% of their mean in r²SCAN, 8% in HSE06, 7% in DD-PBE0 and 18% in HISS (root mean squares). On average r²SCAN's were 7% lower, and HISS's 7% higher. The following tests are of the same methods in amorphous In–Ga–Zn oxides, and not in this film. At 34 sites r²SCAN's search was repeated with twice the effort and another seed. Of their 50 lowest barriers, 37 stayed within 0.05 eV. The rest moved by a median of 24%, and three several-fold, mostly as the defect began in another form. At the full cutoff and with opposite finite differences, 12 hops' r²SCAN prefactors moved by 0.08 of a decade (root mean square; 20%), but the harmonic approximation itself wasn't tested. Converged again in cells eight times as large, in r²SCAN at the lower cutoff, 61 barriers moved by 0.10 eV (root mean square; 12% of their mean), and most where the defect rearranges the film widely. Nine more had saddles whose filled level lay over r²SCAN's conduction edge or within 0.3 eV of it, and at least four of those ionised. Even with their electrons kept at the defect, the nine fell by 25% on average (17% in HSE06 at those structures), and two by over 75%. ", "lab_check": "Nothing that this method gives for defects in this film has been checked against measurements. Against six measured amorphous oxides with Sn or Mg, HSE06's gaps were on average 31% too narrow, and HISS's and DD-PBE0's 12 and 15% off (root mean squares). What follows is of the same method in oxides of In, Ga and Zn alone. We found no measurement of single hops in a film, or of H⁻'s, so only H⁺'s long-range diffusion was tested. For H⁺ in crystalline In₂O₃, HSE06's diffusivity at 450 °C was 6 times the measured one, within our bar of 30 times, but its activation energy was 44% (0.21 eV) too high, which misses our bar of 25%. In amorphous InGaZnO₄, HSE06's diffusivity (a geometric mean of eight cells) was off from four measured ones by a factor of 12 (from the logarithms' root mean square), within the bar of 30, being about 12 times too low at 100 °C and 19 times too high at 400. Its activation energy was 54% (0.44 eV) over the slope through those four, which misses the bar of 25%, and the other methods' were 46 to 68% over. The search was widened after the first comparison, in which HSE06 had a factor of 14 and 61%. The four are from one study, by way of a later paper's figure, of films rich in H whose ratio we took to be 1:1:1, and don't lie on one line: deuterium's slope up to 200 °C is 0.89 eV, and H's from 300 °C is 1.29. In crystalline ZnO, where we set no bar as measured slopes disagree, HSE06's diffusivity at 300 °C was about 85 times two measured ones, which traps may lower. Models of films' anneals and transistors' drift that were built on like calculations have missed their tests against measurements.", "cell": {"atoms": "In22 Ga22 Mg22 O88", "side_Å": 12.46, "film's_density_g/cm³": 5.2}, "site": "cell 4, site 106, an O that was chosen at random, apart from its cell's others", "charges": [{"charge": "+1", "start": {"hydrogen_is": "a hydroxyl", "hydrogen": [{"nearest_O_Å": 0.99, "next_O_Å": 1.73, "between_those_O_Å": 2.6, "nearest_O's_metals": "Ga at 1.87 Å (4 O), Mg at 2.05 Å (6 O), In at 2.39 Å (6 O)", "Bader_charge_e": 0.59}]}, "search": "35 relaxations at neighbouring places, 60 NEBs and 75 saddles", "hops": [{"hop": "the proton moves to another O", "saddles_on_the_way": 2, "H_moves_Å": [1.96], "film's_change": {"furthest_move": "Mg by 0.51 Å", "move_over_0.5_Å": "1 Mg and 1 Ga", "bonds_broken": "1 Ga–O and 1 Mg–O", "bonds_made": "1 Ga–O and 1 Mg–O"}, "saddle": {"its_unstable_mode_moves_most": "H", "hydrogen": [{"nearest_O_Å": 1.16, "next_O_Å": 1.29, "between_those_O_Å": 2.43, "nearest_O's_metals": "Ga at 1.83 Å (4 O), Mg at 2.13 Å (6 O), In at 2.36 Å (6 O)", "Bader_charge_e": 0.58}], "atoms_within_3.5_Å_of_the_moving_H_xyz": "H 0.00 0.00 0.00; O 0.48 -0.68 0.81; O -0.26 0.58 -1.13; Mg 1.34 -1.22 -1.06; Mg -1.79 -0.81 -1.07; Ga 1.27 0.65 1.79; In -0.12 2.59 -0.63; O 1.67 2.12 0.61; O -0.41 -2.16 -1.68; O -1.90 -0.08 2.22; In -0.92 -1.93 2.24; O 3.08 -0.16 -0.57; O -2.10 -2.33 0.38; O -1.76 2.68 0.71; O -3.33 0.33 -0.43; O 0.32 1.88 2.83", "imaginary_wavenumber_cm⁻¹": 611}, "end": {"hydrogen_is": "a hydroxyl", "hydrogen": [{"nearest_O_Å": 1.007, "next_O_Å": 1.61, "between_those_O_Å": 2.58, "nearest_O's_metals": "In at 2.11 Å (5 O), Mg at 2.12 Å (5 O), Mg at 2.53 Å (6 O)", "Bader_charge_e": 0.58}]}, "end_over_the_start_eV": {"r²SCAN": 0.35, "HSE06": 0.35, "DD-PBE0": 0.36, "HISS": 0.38, "HSE06, relaxed": 0.35}, "barrier_eV": {"HSE06": 0.54, "DD-PBE0": 0.57, "HISS": 0.61, "HSE06, relaxed": 0.54}, "barrier's_range_across_methods": {"eV": 0.07, "percent_of_their_mean": 13}, "zero-point_change_eV": -0.11, "rates": {"100 °C": {"prefactor_THz": 380.0, "log10_of_the_rate_per_second": {"r²SCAN": 7.4, "HSE06": 7.3, "DD-PBE0": 6.9, "HISS": 6.4, "HSE06, relaxed": 7.2}, "range_in_decades": 1.0, "H's_rate_over_D's": 3.4}, "250 °C": {"prefactor_THz": 150.0, "log10_of_the_rate_per_second": {"r²SCAN": 9.0, "HSE06": 9.0, "DD-PBE0": 8.7, "HISS": 8.3, "HSE06, relaxed": 8.9}, "range_in_decades": 0.7, "H's_rate_over_D's": 2.4}, "400 °C": {"prefactor_THz": 89.0, "log10_of_the_rate_per_second": {"r²SCAN": 9.9, "HSE06": 9.9, "DD-PBE0": 9.7, "HISS": 9.4, "HSE06, relaxed": 9.9}, "range_in_decades": 0.5, "H's_rate_over_D's": 2.0}}}, {"hop": "the proton moves to another O", "saddles_on_the_way": 2, "at_the_highest": "H turns on its O", "H_moves_Å": [2.78], "film's_change": {"furthest_move": "O by 0.59 Å", "move_over_0.5_Å": "1 O and 1 In", "bonds_broken": "1 In–O"}, "saddle": {"its_unstable_mode_moves_most": "H", "hydrogen": [{"nearest_O_Å": 0.953, "next_O_Å": 2.31, "between_those_O_Å": 3.0, "nearest_O's_metals": "Ga at 1.84 Å (4 O), Mg at 1.97 Å (5 O)", "Bader_charge_e": 0.55}], "atoms_within_3.5_Å_of_the_moving_H_xyz": "H 0.00 0.00 0.00; O -0.80 0.50 -0.10; In 0.68 -2.12 -0.17; O 1.60 -0.54 -1.57; Mg -0.28 2.38 0.18; O 1.38 -1.27 1.60; Ga -2.33 0.30 -1.11; O 1.66 2.10 0.26; Ga 2.53 0.78 -0.76; O -0.13 1.94 2.17; O -0.59 -2.15 -1.93; O -1.26 -2.64 0.71; Mg -0.09 -0.47 -3.03; In 1.90 1.66 2.31; O -1.83 0.61 -2.89", "imaginary_wavenumber_cm⁻¹": 668}, "end": {"hydrogen_is": "a hydroxyl", "hydrogen": [{"nearest_O_Å": 0.988, "next_O_Å": 2.03, "between_those_O_Å": 2.87, "nearest_O's_metals": "Ga at 1.89 Å (4 O), In at 2.24 Å (6 O)", "Bader_charge_e": 0.62}]}, "end_over_the_start_eV": {"r²SCAN": 0.12, "HSE06": 0.12, "DD-PBE0": 0.11, "HISS": 0.11, "HSE06, relaxed": 0.12}, "barrier_eV": {"HSE06": 0.62, "DD-PBE0": 0.61, "HISS": 0.58, "HSE06, relaxed": 0.62}, "barrier's_range_across_methods": {"eV": 0.09, "percent_of_their_mean": 14}, "zero-point_change_eV": -0.02, "other_saddles_that_slow_it": [{"over_r²SCAN's_highest_eV": {"r²SCAN": -0.16, "HSE06": -0.07, "DD-PBE0": -0.03, "HISS": 0.04}, "imaginary_wavenumber_cm⁻¹": 1171, "zero-point_change_eV": -0.15, "prefactor_THz": {"100 °C": 840.0, "250 °C": 170.0, "400 °C": 78.0}}], "rates": {"100 °C": {"prefactor_THz": 39.0, "log10_of_the_rate_per_second": {"r²SCAN": 4.7, "HSE06": 5.2, "DD-PBE0": 5.4, "HISS": 5.7, "HSE06, relaxed": 5.2}, "range_in_decades": 1.1, "H's_rate_over_D's": 1.6}, "250 °C": {"prefactor_THz": 37.0, "log10_of_the_rate_per_second": {"r²SCAN": 7.2, "HSE06": 7.5, "DD-PBE0": 7.7, "HISS": 7.8, "HSE06, relaxed": 7.6}, "range_in_decades": 0.6, "H's_rate_over_D's": 1.4}, "400 °C": {"prefactor_THz": 38.0, "log10_of_the_rate_per_second": {"r²SCAN": 8.6, "HSE06": 8.9, "DD-PBE0": 8.9, "HISS": 9.0, "HSE06, relaxed": 8.9}, "range_in_decades": 0.3, "H's_rate_over_D's": 1.4}}, "notes": ["Its rates, and H's over D's (in r²SCAN), count the other saddle given too, while the barrier and the prefactor beside them are those of r²SCAN's highest alone. A height over it is from single points at both saddles, as the search left them, with spin tested only at a narrow gap. Relaxed HSE06 takes HSE06's."]}, {"hop": "the proton moves to another O", "saddles_on_the_way": 2, "at_the_highest": "H turns on its O", "H_moves_Å": [3.09], "film's_change": {"furthest_move": "O by 0.65 Å", "move_over_0.5_Å": "2 O", "bonds_made": "1 In–O"}, "saddle": {"its_unstable_mode_moves_most": "H", "hydrogen": [{"nearest_O_Å": 0.953, "next_O_Å": 2.37, "between_those_O_Å": 3.14, "nearest_O's_metals": "Ga at 1.84 Å (4 O), Mg at 1.98 Å (6 O)", "Bader_charge_e": 0.54}], "atoms_within_3.5_Å_of_the_moving_H_xyz": "H 0.00 0.00 0.00; O 0.62 0.67 -0.27; In -1.20 -0.82 1.60; O 0.05 -2.29 0.62; O -2.13 -1.02 -0.44; Mg 1.26 0.22 -2.09; O -1.79 1.19 1.23; Ga 1.18 2.00 0.88; Mg -1.74 0.61 -1.91; O -0.50 -0.79 -2.56; In -0.79 -2.47 -1.37; O 1.94 -1.70 -1.82; Mg 2.13 -2.35 -0.02; O -0.34 2.06 -2.44; O -0.10 -0.36 3.30; O 2.53 -1.50 1.75; O 2.44 1.40 1.97", "imaginary_wavenumber_cm⁻¹": 689}, "end": {"hydrogen_is": "a hydroxyl", "hydrogen": [{"nearest_O_Å": 0.987, "next_O_Å": 1.98, "between_those_O_Å": 2.95, "nearest_O's_metals": "Ga at 1.89 Å (4 O), Mg at 2.18 Å (6 O), In at 2.37 Å (6 O)", "Bader_charge_e": 0.59}]}, "end_over_the_start_eV": {"r²SCAN": -0.07, "HSE06": -0.04, "DD-PBE0": -0.04, "HISS": -0.05, "HSE06, relaxed": -0.04}, "barrier_eV": {"HSE06": 0.82, "DD-PBE0": 0.82, "HISS": 0.81, "HSE06, relaxed": 0.83}, "barrier's_range_across_methods": {"eV": 0.03, "percent_of_their_mean": 3}, "zero-point_change_eV": -0.02, "rates": {"100 °C": {"prefactor_THz": 53.0, "log10_of_the_rate_per_second": {"r²SCAN": 2.4, "HSE06": 2.6, "DD-PBE0": 2.6, "HISS": 2.8, "HSE06, relaxed": 2.5}, "range_in_decades": 0.4, "H's_rate_over_D's": 1.6}, "250 °C": {"prefactor_THz": 51.0, "log10_of_the_rate_per_second": {"r²SCAN": 5.6, "HSE06": 5.8, "DD-PBE0": 5.8, "HISS": 5.9, "HSE06, relaxed": 5.7}, "range_in_decades": 0.3, "H's_rate_over_D's": 1.4}, "400 °C": {"prefactor_THz": 53.0, "log10_of_the_rate_per_second": {"r²SCAN": 7.4, "HSE06": 7.6, "DD-PBE0": 7.6, "HISS": 7.6, "HSE06, relaxed": 7.5}, "range_in_decades": 0.2, "H's_rate_over_D's": 1.4}}}], "notes": ["It also shifts to and from a neighbouring place, over less than 0.2 eV and with too low a barrier back to count as a hop."]}, {"charge": "−1", "start": {"hydrogen_is": "H on metal", "hydrogen": [{"nearest_O_Å": 2.427, "its_metals": "In at 1.86 Å (5 O), In at 2.29 Å (5 O)", "Bader_charge_e": -0.49}]}, "search": "22 relaxations at neighbouring places, 12 NEBs and 19 saddles", "ionising": "It can give electrons to the conduction band, as it becomes a hydroxyl. In r²SCAN the lowest such way found has its top 1.62 eV over the start. That is only an upper bound, and has no rate, since the band lies well over its true edge at this k-point.", "hops": [{"hop": "H moves among the metals", "saddles_on_the_way": 1, "H_moves_Å": [2.59], "film's_change": {"furthest_move": "O by 0.71 Å", "move_over_0.5_Å": "1 O"}, "saddle": {"its_unstable_mode_moves_most": "H", "hydrogen": [{"nearest_O_Å": 2.235, "its_metals": "Ga at 1.81 Å (4 O), In at 2.07 Å (5 O)", "Bader_charge_e": -0.52}], "atoms_within_3.5_Å_of_the_moving_H_xyz": "H 0.00 0.00 0.00; Ga 0.79 -1.49 0.65; In 1.07 0.65 -1.65; O -0.87 -1.37 1.54; O 1.61 -1.35 -1.08; O 0.31 2.29 -0.58; In -2.39 -0.63 0.22; Ga -1.37 2.25 0.23; O -2.47 1.04 -1.03; O -2.19 1.19 1.66; O 1.97 -1.40 2.13; In 1.30 2.73 1.24; O -0.34 0.62 -3.22; Mg -1.31 0.08 3.04; O 0.57 -3.36 0.18", "imaginary_wavenumber_cm⁻¹": 234}, "end": {"hydrogen_is": "H on metal", "hydrogen": [{"nearest_O_Å": 2.398, "its_metals": "Ga at 1.67 Å (4 O), In at 2.43 Å (5 O), In at 2.45 Å (5 O)", "Bader_charge_e": -0.51}]}, "end_over_the_start_eV": {"r²SCAN": 0.37, "HSE06": 0.34, "DD-PBE0": 0.35, "HISS": 0.38, "HSE06, relaxed": 0.34}, "barrier_eV": {"HSE06": 0.48, "DD-PBE0": 0.49, "HISS": 0.51, "HSE06, relaxed": 0.49}, "barrier's_range_across_methods": {"eV": 0.06, "percent_of_their_mean": 11}, "zero-point_change_eV": 0.0, "rates": {"100 °C": {"prefactor_THz": 3.0, "log10_of_the_rate_per_second": {"r²SCAN": 5.1, "HSE06": 5.9, "DD-PBE0": 5.9, "HISS": 5.6, "HSE06, relaxed": 5.9}, "range_in_decades": 0.8, "H's_rate_over_D's": 1.2}, "250 °C": {"prefactor_THz": 3.1, "log10_of_the_rate_per_second": {"r²SCAN": 7.3, "HSE06": 7.8, "DD-PBE0": 7.8, "HISS": 7.6, "HSE06, relaxed": 7.8}, "range_in_decades": 0.6, "H's_rate_over_D's": 1.2}, "400 °C": {"prefactor_THz": 3.1, "log10_of_the_rate_per_second": {"r²SCAN": 8.4, "HSE06": 8.9, "DD-PBE0": 8.8, "HISS": 8.7, "HSE06, relaxed": 8.8}, "range_in_decades": 0.4, "H's_rate_over_D's": 1.2}}}, {"hop": "H moves among the metals", "saddles_on_the_way": 1, "H_moves_Å": [2.95], "film's_change": {"furthest_move": "O by 0.57 Å", "move_over_0.5_Å": "1 O and 1 Mg", "bonds_broken": "2 Mg–O", "bonds_made": "1 Mg–O"}, "saddle": {"its_unstable_mode_moves_most": "H", "hydrogen": [{"nearest_O_Å": 2.09, "its_metals": "Ga at 1.72 Å (4 O), In at 1.76 Å (5 O), Mg at 2.35 Å (5 O)", "Bader_charge_e": -0.46}], "atoms_within_3.5_Å_of_the_moving_H_xyz": "H 0.00 0.00 0.00; Ga -1.13 -0.10 -1.29; In 0.65 1.42 0.82; O -0.01 -1.68 -1.24; O 1.17 -0.48 1.87; O -1.27 1.80 -0.76; Mg 0.52 -2.19 0.70; O -2.82 -0.48 -0.63; O 1.35 2.82 -0.71; O 2.81 1.34 0.90; O 2.64 -0.38 -1.86; O -1.02 0.15 -3.12; O -0.18 2.27 2.49; Mg 0.72 -1.22 -3.18", "imaginary_wavenumber_cm⁻¹": 399}, "end": {"hydrogen_is": "H on metal", "hydrogen": [{"nearest_O_Å": 2.209, "its_metals": "In at 1.84 Å (5 O), Ga at 1.89 Å (4 O)", "Bader_charge_e": -0.46}]}, "end_over_the_start_eV": {"r²SCAN": 0.43, "HSE06": 0.39, "DD-PBE0": 0.4, "HISS": 0.43, "HSE06, relaxed": 0.4}, "barrier_eV": {"HSE06": 0.64, "DD-PBE0": 0.65, "HISS": 0.66, "HSE06, relaxed": 0.66}, "barrier's_range_across_methods": {"eV": 0.05, "percent_of_their_mean": 8}, "zero-point_change_eV": 0.02, "rates": {"100 °C": {"prefactor_THz": 2.8, "log10_of_the_rate_per_second": {"r²SCAN": 3.1, "HSE06": 3.8, "DD-PBE0": 3.6, "HISS": 3.5, "HSE06, relaxed": 3.5}, "range_in_decades": 0.7, "H's_rate_over_D's": 1.0}, "250 °C": {"prefactor_THz": 3.7, "log10_of_the_rate_per_second": {"r²SCAN": 5.9, "HSE06": 6.4, "DD-PBE0": 6.3, "HISS": 6.2, "HSE06, relaxed": 6.2}, "range_in_decades": 0.5, "H's_rate_over_D's": 1.1}, "400 °C": {"prefactor_THz": 4.3, "log10_of_the_rate_per_second": {"r²SCAN": 7.4, "HSE06": 7.8, "DD-PBE0": 7.7, "HISS": 7.7, "HSE06, relaxed": 7.7}, "range_in_decades": 0.4, "H's_rate_over_D's": 1.2}}}]}], "note_on_the_runs": "A run of rough relaxations has up to four, with the time of all and the steps of the longest.", "run_times": ["rough r²SCAN relaxations of a search, in our DFT code, 16 runs (155 atoms): 129 to 1,908 s each on 4 vCPUs (AMD EPYC, Intel Xeon).", "rough r²SCAN bands, with their saddles and descents, in our DFT code, 72 runs (155 atoms): 147 to 7,024 s each on 4 vCPUs (AMD EPYC, Intel Xeon).", "r²SCAN saddle search and single point, in our DFT code, 6 runs (155 atoms): 160 to 365 s each on 8 vCPUs (AMD EPYC, Intel Xeon).", "single points in HSE06, DD-PBE0, HISS, with the search for lower states, in our DFT code, 10 runs (155 atoms): 36 to 51 s each on one H100.", "HSE06 saddle search and single point, in our DFT code, 5 runs (155 atoms): 25 to 31 s each on one H100.", "r²SCAN relaxation and single point, in our DFT code, 5 runs (155 atoms): 128 to 155 s each on 8 vCPUs (AMD EPYC).", "HSE06 relaxation and single point, in our DFT code, 5 runs (155 atoms): 22 to 29 s each on one H100.", "the whole cell's rough r²SCAN force constants, by finite differences, in our DFT code, 8 runs (155 atoms): 154 to 232 s each on one H100.", "single points in r²SCAN, HSE06, DD-PBE0, HISS, with the search for lower states, in our DFT code, 2 runs (155 atoms): 38 to 55 s each on one H100."]}